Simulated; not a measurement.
{"formula": "Ca4Ag5Au2", "space_group": "P2/m", "property": "optical response and colour of a metal", "method": {"name": "r²SCAN", "program": "dft", "known_error": "In our tests on 21 metals, its reflectance near 633 nm missed the measured one by 4 percentage points in the median, but by 19 to 28 in copper, TiN and AuAl₂, and in an earlier test by 38 in VN."}, "notes": ["The spectrum is that of independent particles, without local fields or spin–orbit coupling. The free electrons' damping isn't calculated, but taken as 0.1 eV. The transitions between bands are smeared by 0.1 eV, and their lifetimes, which would smooth peaks and dips, are left out.", "A reflectance is a flat surface's at normal incidence, and the colour is that of its mirror reflection in daylight. They and ε are means over polarisations. The film is free-standing and has that mean ε, and the sunlight is AM1.5G. The sphere is far smaller than the wavelength, and a value for a range is a mean over photon energy.", "r²SCAN puts the filled d bands of Ag too high, so any transitions from them begin too low, in a true metal by some tenths of an eV.", "The lowest plasmon is taken as the first energy at which ε₁ rises through zero with an ε₂ under 2, or under 5 if that zero is sharp. The strongest peak of energy loss can lie far higher. Over 8 eV ε₁ often grazes zero, so the plasmon can be many eV wide, and another zero could have counted. Its energy hasn't been tested against measurement."], "values": {"unscreened_plasma_energy_of_free_electrons_eV": 4.63, "least_unscreened_plasma_energy_over_polarisations_eV": 4.37, "polarisation_of_plasmon_and_onset": "in the direction in which the crystal conducts best", "lowest_plasmon_eV": 8.39, "interband_onset_eV": null, "reflectance_percent": {"450 nm": 60, "550 nm": 65, "633 nm": 67, "650 nm": 67}, "permittivity_at_633_nm": {"ε1": -11, "ε2": 11}, "interband_ε2": {"0.5 eV": 69, "0.75 eV": 25, "1 eV": 18, "1.25 eV": 18, "1.5 eV": 19, "2 eV": 9.9, "3 eV": 4.4, "5 eV": 3.9}, "plasmonic_quality_−ε1/ε2_at_633_nm": 1.0, "colour_CIELAB": {"L*": 84, "a*": 1, "b*": 4, "C*": 4}, "sunlight_absorbed_by_an_opaque_piece_percent": 32, "daylight_through_a_10_nm_film_percent": 42, "width_of_hyperbolic_range_eV": 0.0, "absorption_of_a_small_sphere_in_water_um2_per_um3": {"400 to 700 nm": 31, "700 to 1350 nm": 7.6}, "mean_interband_ε2_from_800_to_2500_nm": 24}, "structure": {"cell": {"a": 7.295, "b": 4.098, "c": 8.74, "beta": 94.72}, "sites": [["Ca", "2m", 0.2612, 0, 0.5843], ["Ca", "2m", 0.2832, 0, 0.1264], ["Ag", "1b", 0, 0.5, 0], ["Ag", "2n", 0.0287, 0.5, 0.327], ["Ag", "2n", 0.3415, 0.5, 0.8689], ["Au", "2n", 0.4116, 0.5, 0.3552]], "relaxed_in": "r²SCAN", "starting_structure": "a calculated one from the Alexandria database"}, "ground_state": {"method": "r²SCAN", "program": "dft", "energy_above_hull_meV_per_atom": 63, "magnetic_order": "none"}, "notes_on_the_results": {"notes": ["The free electrons' plasma energy is 4.63 eV (5.0 at 28° from a, 4.5 at 33° from c and 4.4 along b). The plasmon is given for light polarised in the direction in which the crystal conducts best. That polarisation's ε₁ first rises through zero at 4.34 eV, but with an ε₂ of 3.1 that is too damped to count as a plasmon. With such a loss a zero counts only if its width is under a fifth of its energy, and this one's width is more than that energy. The lowest zero that is sharp, or has little loss, is the plasmon at 8.39 eV.", "Up to 8 eV, the mean ε₂ of the transitions between bands has a local peak of 4.1 at 5.3 eV. For light polarised in the direction in which the crystal conducts best, the ε₂ of the transitions between bands is already over 1 at 0.3 eV, the lowest energy that is looked at, so no onset is given. A clear window, in which it stays under 1 just above the plasmon, is looked for only where the plasmon lies under 5 eV.", "At 633 nm, by axis, ε is −17 + 9.0i at 42° from a, −16 + 13i at 47° from c and −1.1 + 11i along b. Depending on the polarisation, the reflectance runs from 46 to 81%, a contrast of 35 points.", "Between 0.5 and 5 eV, a small sphere of it in water absorbs with its most prominent peak at 3.36 eV, where its cross-section for each volume is 107 μm² per μm³ and ε is −3.1 + 2.6i for the polarisation that absorbs most. The sphere's plasmon needs ε₁ near −3.5 and a small ε₂.", "From 3.76 eV to 5.97 eV, ε₁ is negative for one polarisation and positive for another, and that is the widest of several such stretches. But to count as hyperbolic it has to be larger in size than ε₂ in both, and no such range is 0.05 eV wide. Within that stretch it comes nearest at 3.99 eV, where ε is −1.1 + 3.1i at 31° from a and 0.92 + 2.7i along b."]}, "run_times": {"this_property": ["r²SCAN single point with independent-particle optics (11 atoms, 240 k-points, 120-point k-mesh for the optics, 181 bands, k·p interpolation between the k-points): 46 s on 16 vCPUs (AMD EPYC)."]}}